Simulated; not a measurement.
{"series": "Guests on O's site in ZrO2 (Pca2_1)", "what_changes": "the guest", "about": "These values are gathered from the members' own records, and the series may have further members that aren't given here. A pair of members is compared in the methods that have both. The methods disagree on it if two put it in opposite orders, each by more than any stated margin, and it's otherwise too close to tell if one is within that margin. Signs are counted likewise. A percentage is null where the mean size is within the margin. Agreement between methods doesn't show that they're right.", "quantities": [{"quantity": "the donor level, at which it stops being positive, in eV below the conduction-band bottom", "methods_and_checks": ["Each member is one guest atom in a supercell at one k-point, corrected for the cell's size, and usually by a larger cell in r²SCAN, which in narrow gaps has four. With VASP its structures were searched for in PBEsol and relaxed in r²SCAN, with rVV10 where that is named. The hybrids HSE06 and DD-RSH-CAM, in our DFT code, start mainly from those and from each other's, and r²SCAN's levels are set against HSE06's band edges, so the three aren't independent. Spin–orbit coupling is left out. Where an element has several sites, members may be on different ones. A value that isn't settled is left out, and the members' own records have further doubts. On 104 measured levels r²SCAN was 14% of the gap off on average, which passed our mark. It missed on 3d metals on a site and in Ge. On 105 measured levels HSE06 was 13% of the gap off on average, which passed our mark. It missed on 3d metals on a site, on interstitials and in Ge. On 98 measured levels DD-RSH-CAM was 16% of the gap off on average, which passed our mark. It missed on 3d metals on a site, on interstitials, in Ge, on single acceptors, on interstitial hydrogen and on 3d metals. The tests of the method as it's run here weren't blind: the calculation, and our rules for which values count, were refined after results on those cases had been seen, though nothing was fitted to them. In earlier blind tests against measurement, all three passed our mark on hydrogen and missed it on single donors, and r²SCAN passed it on 3d metals and missed it on single acceptors. A level in the gap is never negative, so the tally of signs says nothing here."], "members": [{"member": "H", "note": "It is (+1/−1) in HSE06 and DD-RSH-CAM. It rests on a trapped carrier's orbital in r²SCAN.", "r²SCAN": 0.76, "HSE06": 0.62, "DD-RSH-CAM": 0.91}, {"member": "B", "note": "It is (+1/−3) in r²SCAN. It isn't settled in HSE06 and DD-RSH-CAM.", "r²SCAN": 1.31}, {"member": "C", "note": "It is (+1/−1) in r²SCAN. It is (+2/0) in HSE06 and DD-RSH-CAM.", "r²SCAN": 2.54, "HSE06": 2.47, "DD-RSH-CAM": 2.81}, {"member": "N", "note": "It is (+2/0) in r²SCAN.", "r²SCAN": 3.78, "HSE06": 3.51, "DD-RSH-CAM": 3.83}, {"member": "F", "note": "It rests on a trapped carrier's orbital in r²SCAN. It was also given starting structures that our other runs suggested, which other members may have lacked.", "r²SCAN": 0.58, "HSE06": 0.39, "DD-RSH-CAM": 0.68}, {"member": "Si", "note": "It is (+2/0) in HSE06 and DD-RSH-CAM.", "r²SCAN": 1.63, "HSE06": 1.57, "DD-RSH-CAM": 1.85}, {"member": "P", "note": "It is (+1/−1) in each method.", "r²SCAN": 2.29, "HSE06": 2.22, "DD-RSH-CAM": 2.54}, {"member": "S", "note": "It is (+2/0) in each method.", "r²SCAN": 3.63, "HSE06": 3.52, "DD-RSH-CAM": 3.81}, {"member": "Cl", "note": "It is (+1/−1) in DD-RSH-CAM. It rests on a trapped carrier's orbital in r²SCAN.", "r²SCAN": 0.75, "HSE06": 0.57, "DD-RSH-CAM": 0.88}, {"member": "As", "note": "It is (+1/−1) in HSE06 and DD-RSH-CAM.", "r²SCAN": 2.36, "HSE06": 2.25, "DD-RSH-CAM": 2.58}, {"member": "Se", "note": "It is (+2/0) in each method.", "r²SCAN": 3.46, "HSE06": 3.36, "DD-RSH-CAM": 3.68}], "agreement": {"margin": 0.05, "all methods": {"on_each_member's_sign": {"agree": 10, "disagree": 0}, "on_each_pair's_order": {"agree": 42, "disagree": 0, "too_close_to_tell": 3}}, "HSE06 against r²SCAN": {"on_each_member's_sign": {"agree": 10, "disagree": 0}, "on_each_pair's_order": {"agree": 42, "disagree": 0, "too_close_to_tell": 3}, "mean_difference": -0.13, "mean_absolute_difference_as_percent_of_the_mean_size": 6.0, "mean_absolute_difference_in_changes_between_members_as_percent_of_their_mean_size": 5.2}, "DD-RSH-CAM against r²SCAN": {"on_each_member's_sign": {"agree": 10, "disagree": 0}, "on_each_pair's_order": {"agree": 42, "disagree": 0, "too_close_to_tell": 3}, "mean_difference": 0.179, "mean_absolute_difference_as_percent_of_the_mean_size": 8.2, "mean_absolute_difference_in_changes_between_members_as_percent_of_their_mean_size": 5.7}}}, {"quantity": "the acceptor level, at which it turns negative, in eV above the valence-band top", "methods_and_checks": ["Each member is one guest atom in a supercell at one k-point, corrected for the cell's size, and usually by a larger cell in r²SCAN, which in narrow gaps has four. With VASP its structures were searched for in PBEsol and relaxed in r²SCAN, with rVV10 where that is named. The hybrids HSE06 and DD-RSH-CAM, in our DFT code, start mainly from those and from each other's, and r²SCAN's levels are set against HSE06's band edges, so the three aren't independent. Spin–orbit coupling is left out. Where an element has several sites, members may be on different ones. A value that isn't settled is left out, and the members' own records have further doubts. On 104 measured levels r²SCAN was 14% of the gap off on average, which passed our mark. It missed on 3d metals on a site and in Ge. On 105 measured levels HSE06 was 13% of the gap off on average, which passed our mark. It missed on 3d metals on a site, on interstitials and in Ge. On 98 measured levels DD-RSH-CAM was 16% of the gap off on average, which passed our mark. It missed on 3d metals on a site, on interstitials, in Ge, on single acceptors, on interstitial hydrogen and on 3d metals. The tests of the method as it's run here weren't blind: the calculation, and our rules for which values count, were refined after results on those cases had been seen, though nothing was fitted to them. In earlier blind tests against measurement, all three passed our mark on hydrogen and missed it on single donors, and r²SCAN passed it on 3d metals and missed it on single acceptors. A level in the gap is never negative, so the tally of signs says nothing here."], "members": [{"member": "H", "note": "It is (+1/−1) in HSE06 and DD-RSH-CAM. It rests on a trapped carrier's orbital in r²SCAN.", "r²SCAN": 4.81, "HSE06": 4.9, "DD-RSH-CAM": 5.57}, {"member": "B", "note": "It is (+1/−3) in r²SCAN. It isn't settled in HSE06 and DD-RSH-CAM.", "r²SCAN": 4.19}, {"member": "C", "note": "It is (+1/−1) in r²SCAN. It is (0/−2) in HSE06 and DD-RSH-CAM.", "r²SCAN": 2.96, "HSE06": 3.22, "DD-RSH-CAM": 3.86}, {"member": "N", "r²SCAN": 2.21, "HSE06": 2.17, "DD-RSH-CAM": 2.86}, {"member": "F", "note": "It isn't settled in r²SCAN. It was also given starting structures that our other runs suggested, which other members may have lacked.", "HSE06": 5.16, "DD-RSH-CAM": 5.8}, {"member": "Si", "note": "It is (0/−2) in each method.", "r²SCAN": 4.45, "HSE06": 4.54, "DD-RSH-CAM": 5.16}, {"member": "P", "note": "It is (+1/−1) in each method.", "r²SCAN": 3.21, "HSE06": 3.31, "DD-RSH-CAM": 3.94}, {"member": "S", "note": "None is counted, though there may be one, in r²SCAN. It isn't settled in HSE06.", "DD-RSH-CAM": 5.74}, {"member": "Cl", "note": "It is (+1/−1) in DD-RSH-CAM. It isn't settled in r²SCAN.", "HSE06": 4.97, "DD-RSH-CAM": 5.6}, {"member": "As", "note": "It is (+1/−1) in HSE06 and DD-RSH-CAM.", "r²SCAN": 3.24, "HSE06": 3.28, "DD-RSH-CAM": 3.9}, {"member": "Se", "note": "None is counted, though there may be one, in r²SCAN. It isn't settled in HSE06 and DD-RSH-CAM."}], "agreement": {"margin": 0.05, "all methods": {"on_each_member's_sign": {"agree": 8, "disagree": 0}, "on_each_pair's_order": {"agree": 25, "disagree": 0, "too_close_to_tell": 3}}, "HSE06 against DD-RSH-CAM": {"on_each_member's_sign": {"agree": 8, "disagree": 0}, "on_each_pair's_order": {"agree": 25, "disagree": 0, "too_close_to_tell": 3}, "mean_difference": -0.642, "mean_absolute_difference_as_percent_of_the_mean_size": 14.0, "mean_absolute_difference_in_changes_between_members_as_percent_of_their_mean_size": 2.2}, "r²SCAN against DD-RSH-CAM": {"on_each_member's_sign": {"agree": 6, "disagree": 0}, "on_each_pair's_order": {"agree": 13, "disagree": 0, "too_close_to_tell": 2}, "mean_difference": -0.735, "mean_absolute_difference_as_percent_of_the_mean_size": 17.4, "mean_absolute_difference_in_changes_between_members_as_percent_of_their_mean_size": 9.0}}}, {"quantity": "formation energy from the elements at 0 K, with the Fermi level in mid-gap, in eV", "methods_and_checks": ["The guest comes from its element at 0 K, and any atom that it replaces returns to its own, so no compound limits their chemical potentials. The Fermi level is in the middle of HSE06's gap, and each method has its own lowest charge there. The elements have r²SCAN's structures and magnetic orders in each method, but for weak moments and moves worth under 0.05 eV, and any change that r²SCAN found in a larger supercell is added in each. Unless it's noted otherwise, the r²SCAN and rev-vdW-DF2 values are VASP's, shifted by our DFT code's difference from it on single points in r²SCAN. The HSE06 value comes from the same code and supercells as its levels, with no dispersion forces. The rev-vdW-DF2 value comes from single points in VASP on r²SCAN's structures and spins, at each charge within 0.5 eV of the lowest in r²SCAN. HSE06's and rev-vdW-DF2's formation energies haven't been checked against measurements."], "members": [{"member": "H", "r²SCAN": 3.87, "HSE06": 3.63, "rev-vdW-DF2": 3.94}, {"member": "C", "note": "The charge in mid-gap is +3 in r²SCAN, +3 in HSE06, +2 in rev-vdW-DF2. The shift of VASP's values is 0.21 eV downwards.", "r²SCAN": 8.41, "HSE06": 7.97, "rev-vdW-DF2": 8.42}, {"member": "N", "r²SCAN": 4.74, "HSE06": 4.75, "rev-vdW-DF2": 4.55}, {"member": "F", "note": "It was also given starting structures that our other runs suggested, which other members may have lacked.", "r²SCAN": -1.09, "HSE06": -1.14, "rev-vdW-DF2": -0.81}, {"member": "P", "note": "The charge in mid-gap is +3 in r²SCAN, +3 in HSE06, +1 in rev-vdW-DF2.", "r²SCAN": 7.56, "HSE06": 7.07, "rev-vdW-DF2": 7.48}, {"member": "S", "r²SCAN": 4.97, "HSE06": 4.8, "rev-vdW-DF2": 4.8}, {"member": "Cl", "r²SCAN": 3.51, "HSE06": 3.46, "rev-vdW-DF2": 3.45}, {"member": "As", "r²SCAN": 8.69, "HSE06": 8.44, "rev-vdW-DF2": 8.41}, {"member": "Se", "r²SCAN": 6.51, "rev-vdW-DF2": 6.37}], "agreement": {"margin": 0.1, "all methods": {"on_each_member's_sign": {"agree": 9, "disagree": 0}, "on_each_pair's_order": {"agree": 34, "disagree": 0, "too_close_to_tell": 2}}, "rev-vdW-DF2 against r²SCAN": {"on_each_member's_sign": {"agree": 9, "disagree": 0}, "on_each_pair's_order": {"agree": 35, "disagree": 0, "too_close_to_tell": 1}, "mean_difference": -0.0622, "mean_absolute_difference_as_percent_of_the_mean_size": 2.6, "mean_absolute_difference_in_changes_between_members_as_percent_of_their_mean_size": 5.5}, "HSE06 against r²SCAN": {"on_each_member's_sign": {"agree": 8, "disagree": 0}, "on_each_pair's_order": {"agree": 27, "disagree": 0, "too_close_to_tell": 1}, "mean_difference": -0.21, "mean_absolute_difference_as_percent_of_the_mean_size": 4.0, "mean_absolute_difference_in_changes_between_members_as_percent_of_their_mean_size": 5.9}}}, {"quantity": "its charge with the Fermi level in mid-gap", "methods_and_checks": ["Each member is one guest atom in a supercell at one k-point, corrected for the cell's size, and usually by a larger cell in r²SCAN, which in narrow gaps has four. With VASP its structures were searched for in PBEsol and relaxed in r²SCAN, with rVV10 where that is named. The hybrids HSE06 and DD-RSH-CAM, in our DFT code, start mainly from those and from each other's, and r²SCAN's levels are set against HSE06's band edges, so the three aren't independent. Spin–orbit coupling is left out. Where an element has several sites, members may be on different ones. A value that isn't settled is left out, and the members' own records have further doubts. On 104 measured levels r²SCAN was 14% of the gap off on average, which passed our mark. It missed on 3d metals on a site and in Ge. On 105 measured levels HSE06 was 13% of the gap off on average, which passed our mark. It missed on 3d metals on a site, on interstitials and in Ge. On 98 measured levels DD-RSH-CAM was 16% of the gap off on average, which passed our mark. It missed on 3d metals on a site, on interstitials, in Ge, on single acceptors, on interstitial hydrogen and on 3d metals. The tests of the method as it's run here weren't blind: the calculation, and our rules for which values count, were refined after results on those cases had been seen, though nothing was fitted to them. In earlier blind tests against measurement, all three passed our mark on hydrogen and missed it on single donors, and r²SCAN passed it on 3d metals and missed it on single acceptors. In the tallies, a charge of 0 or two equal charges count as too close to tell."], "members": [{"member": "H", "r²SCAN": 1.0, "HSE06": 1.0, "DD-RSH-CAM": 1.0}, {"member": "C", "r²SCAN": 3.0, "HSE06": 3.0, "DD-RSH-CAM": 3.0}, {"member": "N", "r²SCAN": -1.0, "HSE06": -1.0, "DD-RSH-CAM": -1.0}, {"member": "F", "note": "It was also given starting structures that our other runs suggested, which other members may have lacked.", "r²SCAN": 1.0, "HSE06": 1.0, "DD-RSH-CAM": 1.0}, {"member": "P", "r²SCAN": 3.0, "HSE06": 3.0}, {"member": "S", "r²SCAN": 0.0, "HSE06": 0.0, "DD-RSH-CAM": 0.0}, {"member": "Cl", "r²SCAN": 1.0, "HSE06": 1.0, "DD-RSH-CAM": 1.0}, {"member": "As", "r²SCAN": 1.0, "HSE06": 1.0, "DD-RSH-CAM": 3.0}, {"member": "Se", "r²SCAN": 0.0}], "agreement": {"all methods": {"on_each_member's_sign": {"agree": 7, "disagree": 0, "too_close_to_tell": 1}, "on_each_pair's_order": {"agree": 20, "disagree": 0, "too_close_to_tell": 8}}, "HSE06 against r²SCAN": {"on_each_member's_sign": {"agree": 7, "disagree": 0, "too_close_to_tell": 1}, "on_each_pair's_order": {"agree": 21, "disagree": 0, "too_close_to_tell": 7}, "mean_difference": 0.0, "mean_absolute_difference_as_percent_of_the_mean_size": 0.0, "mean_absolute_difference_in_changes_between_members_as_percent_of_their_mean_size": 0.0}, "DD-RSH-CAM against r²SCAN": {"on_each_member's_sign": {"agree": 6, "disagree": 0, "too_close_to_tell": 1}, "on_each_pair's_order": {"agree": 14, "disagree": 0, "too_close_to_tell": 7}, "mean_difference": 0.286, "mean_absolute_difference_as_percent_of_the_mean_size": 25.0, "mean_absolute_difference_in_changes_between_members_as_percent_of_their_mean_size": 42.9}}}, {"quantity": "the distance from the guest to its nearest atom at that charge, in Å", "methods_and_checks": ["It is VASP's, in the first supercell, after a search in PBEsol, and wasn't checked against measurement. Each functional relaxes from the last one's structure, and stops once it's predicted to gain under 8 meV more (16 in r²SCAN, after its first step), so distances may be a few hundredths of an Å off its own minimum, or still the last one's."], "members": [{"member": "H", "r²SCAN": 2.14}, {"member": "C"}, {"member": "N", "r²SCAN": 2.01}, {"member": "F", "note": "It was also given starting structures that our other runs suggested, which other members may have lacked.", "r²SCAN": 2.16}, {"member": "P"}, {"member": "S", "r²SCAN": 2.37}, {"member": "Cl", "r²SCAN": 2.39}, {"member": "As", "r²SCAN": 1.93}, {"member": "Se", "r²SCAN": 2.43}]}]}